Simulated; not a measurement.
{"fragment": "AlHF", "formula": "AlHF", "face": "RhAl(110)", "about": "Part of a network of reactions for the thermal atomic layer deposition of RhAl on itself. The slab was cut from the crystal at rev-vdW-DF2's lattice (a = 2.990 Å), and is 6.4 Å thick, with its lowest 50% of atoms held and Al and Rh outermost. In rev-vdW-DF2 it had the lowest surface energy of 8 endings of 5 low-index faces that aren't polar, each in its smallest cell, at chemical potentials midway between those of the film's equilibria with its two neighbouring solids. In rev-vdW-DF2's tests of this slab with Cl, CO and an adatom, a finer k-mesh than the energies' moved an energy of adsorption by up to 0.04 eV (2.3%), a wider cell (where the site was the same) by 0.009 eV (0.5%), and more held layers by 0.06 eV (3.7%), where the percentages are of those energies' mean size.", "method": "Plane-wave PAW DFT. rev-vdW-DF2 made the structures and vibrations, from starts that learned potentials proposed, and r²SCAN+rVV10, optB88-vdW and RPBE are single points on those structures. optB88-vdW is close kin to rev-vdW-DF2, so their agreement shows little, and RPBE has no dispersion, so it binds large fragments too weakly. A star marks what is adsorbed. Each fragment is alone in its cell on a clean face, where a film that grows is crowded and rough. Energies are electronic, with no zero-point energy unless they say so. The slab is Al32Rh32, with its lowest 32 atoms held, in a cell of 1.01 nm² by 22.5 Å, with a dipole correction. Its k-mesh is 2×2 shifted for structures and 3×3 for energies, which are extrapolated from a Gaussian smearing of 0.2 eV. Each energy had a search for lower electronic states. rev-vdW-DF2's also tested for a magnet, and the other methods have spin only where it found one. Free molecules and solids were relaxed in rev-vdW-DF2 too, in cells and meshes of their own, and each method has one cutoff for them and the slab. Atoms count as bonded within 1.22 times the sum of their covalent radii plus 0.1 Å, and hollows of different stacking aren't told apart. Wavenumbers are with the slab held still, so by the reduced mass the stretch of a bond to one of its atoms is too low, by up to about half where that atom is much the lighter.", "search": "The learned potential PET-MAD relaxed 40 starts, which were made by docking it at random sites. It then tried 16 changes to the lowest. Another learned potential relaxed 96 more starts. DFT relaxed 5 of the proposed structures.", "known_errors": ["Against 9 binding energies of H, O and small molecules on Ru, Rh and Ir, derived from measurements, the mean absolute error was 0.33 eV (29% of the mean size) in rev-vdW-DF2, 0.49 (43%) in r²SCAN+rVV10, 0.33 (29%) in optB88-vdW and 0.29 (25%) in RPBE. In rev-vdW-DF2, all of them were too strong. RPBE's error is mostly that of NH₃ and two alkanes, which it binds too weakly or not at all. In rev-vdW-DF2, 7 differences between them of over 0.2 eV (0.61 on average) were 25% off, and 100% had the right sign. So rev-vdW-DF2 missed our pass mark (0.2 eV and 25%, with differences under 50% off and 85% right in sign). Trends between faces are barely tested. No measured case had a halogen, a precursor or a large ligand, or was on Mo or a compound.", "In all 26 whole reactions that were checked against tabulated enthalpies (of metal halides, carbonyls and RuO₄), all four methods put the way from the gaseous precursor to the film too far uphill, by a mean 1.6 to 1.9 eV a molecule (47% to 57% of the mean size). Their spread doesn't show this error, and how it's shared among the steps is unknown.", "A random 75 early fragments were searched again, about three times as hard and from another seed. In rev-vdW-DF2 that found a state over 0.1 eV lower (3% of a mean formation energy) in 6 of them, by at most 0.8 eV. The larger ones among them had had about 50 to 65 starts on PET-MAD, where later ones have 112."], "first_starts_that_became_something_else_on_PET-MAD": {"AlF* + H*": 21}, "formation_energy_eV": {"reaction": "Al(solid) + HF(g) → AlHF*", "rev-vdW-DF2": -3.18, "r²SCAN+rVV10": -3.45, "optB88-vdW": -3.26, "RPBE": -2.78, "range": "0.67 eV, 21% of their mean size (0.27 eV without RPBE)", "signs": "agree"}, "in_rev-vdW-DF2": {"bonded": "Al to 2 Al and 2 Rh; H to 1 Rh", "bonds_to_the_slab_Å": {"Al1–Rh(s)": [2.38, 2.46], "Al1–Al(s)": [2.92, 2.92], "H3–Rh(s)": [1.64]}, "own_bonds_Å": {"Al1–F2": 1.66}, "bader_charge_e": 0.82, "bader_charges_e": {"Al1": 1.94, "F2": -0.87, "H3": -0.25}, "work_function_eV": {"clean": 5.05, "with_it": 5.41}, "d_band_centre_of_the_bonded_atoms_when_clean_eV": -1.61, "largest_move_of_a_slab_atom_Å": 0.19, "wavenumbers_cm-1": "59 95 169 207 218 248 497 833 1761", "poses_and_their_eV_above_it_on_the_structures_mesh": [["Al to 2 Al and 2 Rh; H to 1 Rh", 0.0], ["Al to 2 Al and 2 Rh; F to 1 Al", 0.53], ["Al to 2 Al and 2 Rh; H to 1 Al", 0.63]], "structure_Å": "Al1 0.00 0.00 1.85; F2 0.00 -0.01 3.50; H3 -1.18 -1.68 1.59; Al(s) -1.84 1.20 -0.07; Al(s) 1.75 -1.33 -0.07; Rh(s) 0.78 1.11 -0.11; Rh(s) -0.94 -1.33 0.00"}, "notes_on_the_results": {"doubts": ["It is 0.53 eV higher in rev-vdW-DF2 in the lowest pose found with no bond past the usual limit."]}, "run_times": ["a search for a fragment's poses with the learned potential PET-MAD (67 atoms): 166 s on 16 vCPUs (Intel Xeon).", "relaxations with a learned potential, and not DFT (67 atoms): 16 s on one shared H100.", "rev-vdW-DF2 relaxation of a slab, 6 runs (64 to 67 atoms): 21 to 135 s each on 16 vCPUs (AMD EPYC, Intel Xeon).", "rev-vdW-DF2 single point on a slab, with a search for lower electronic states, 3 runs (64 to 67 atoms): 12 to 169 s each on 16 vCPUs (AMD EPYC).", "r²SCAN+rVV10 single point on a slab, with a search for lower electronic states, 2 runs (64 to 67 atoms): 55 to 209 s each on 16 vCPUs (AMD EPYC, Intel Xeon).", "optB88-vdW single point on a slab, with a search for lower electronic states, 2 runs (64 to 67 atoms): 19 to 89 s each on 16 vCPUs (AMD EPYC, Intel Xeon).", "RPBE single point on a slab, with a search for lower electronic states, 2 runs (64 to 67 atoms): 16 to 29 s each on 16 vCPUs (AMD EPYC).", "rev-vdW-DF2 force constants of an adsorbate by finite differences in the DFT code (67 atoms): 153 s on 16 vCPUs (AMD EPYC)."]}